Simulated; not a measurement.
{"formula": "SrO2", "space_group": "Pnma", "property": "core-level binding energy in X-ray photoemission", "of": {"line": "O 1s"}, "method": {"name": "HSE06 without the valence electrons' spin–orbit coupling, with a core electron taken out of one atom in a supercell of 48 atoms, and the valence electrons relaxed (ΔSCF)", "program": "dft", "known_error": "In our tests without moments, this calculation in HSE06 missed 25 measured lines of B to Ti by 0.45 eV on average, mostly on the low side."}, "notes": ["The hole leaves the supercell charged. The DFT code adds 0.78 eV for its periodic images, with the electrons' permittivity of 2.8 to 3.2 that it gives in r²SCAN.", "Counted from the valence band's top, an energy tells as much of that top as of the atom's charge, and a spectrum that is counted from the Fermi level would lie higher.", "The sites of O are numbered as the structure lists them, and a value without a site is the mean over its atoms.", "The energies are the calculation's own, with no measured line to set their scale. In the supercell, the DFT code's search for a lower state of the electrons was off. Satellites, vibrations and surfaces are left out.", "The remaining notes are on the crystal's structure and ground state.", "The crystal's structure is within 0.1 Å of space group Immm.", "The gap in r²SCAN is typically 20 to 30% too narrow, by our tests."], "caution": "The crystal's structure or ground state is in some doubt; see the notes after the results.", "values": {"binding_energy_from_the_valence_band_top_eV": 529.15, "binding_energy_from_the_valence_band_top_by_site_eV": {"O1": 529.16, "O2": 529.14}, "counted_from": "the valence band's top"}, "structure": {"cell": {"a": 8.462, "b": 4.896, "c": 4.402}, "sites": [["Sr", "4c", 0.125, 0.25, 0.2427], ["O", "4c", 0.3705, 0.25, 0.574], ["O", "4c", 0.3798, 0.25, 0.9135]], "relaxed_in": "r²SCAN", "starting_structure": "a calculated one from the Materials Project"}, "ground_state": {"method": "r²SCAN", "program": "dft", "energy_above_hull_meV_per_atom": 23, "magnetic_order": "none"}, "notes_on_the_results": {"notes": ["The same calculation in plain r²SCAN gives a mean of 530.54 eV. Part of that difference is the core's own, and alike in all of the element's crystals.", "The energies include +0.06 eV, by which a finer search of the k-points moves their zero in the ground state's own functional.", "The remaining notes are on the crystal's structure and ground state.", "The crystal's relaxation moved far from the starting structure.", "The crystal lies 23 meV per atom above another structure of this formula, one from OQMD in space group C2/c.", "Another structure of this formula, a measured one (COD 1010114) in space group I4/mmm, lies 13 meV per atom below the crystal."]}, "run_times": {"this_property": ["HSE06 single point (12 atoms, 36 k-points): 12 s on 16 vCPUs (AMD EPYC).", "r²SCAN DFPT permittivity and Born charges with their ground state (12 atoms, 108 k-points, further k-points of its own for the field's response): 14 s on 16 vCPUs (AMD EPYC).", "pydefect, image-charge correction: 2 s on 4 vCPUs (AMD EPYC).", "HSE06 ΔSCF core-level binding energy from a ground state and a spin-polarised core-hole run, 2 runs (48 atoms, 9 k-points): 13 to 18 min each on 16 vCPUs (AMD EPYC).", "r²SCAN single point (12 atoms, 36 k-points): 5 s on 4 vCPUs (AMD EPYC).", "r²SCAN ΔSCF core-level binding energy from a ground state and a spin-polarised core-hole run, 2 runs (48 atoms, 9 k-points): 52 to 65 s each on 16 vCPUs (AMD EPYC).", "Together these used 8.8 vCPU-hours."]}}